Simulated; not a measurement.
{"formula": "Rb6AuBr2Cl3", "space_group": "C2/m", "property": "Bader charges", "method": {"name": "r²SCAN+rVV10, with Bader's analysis of the density", "program": "our DFT code", "known_error": "In our tests on over 100 crystals, our DFT code's and VASP's mean charges of an element differed by 0.01 e in the median, and by about 0.3 e at most, in perchlorates, where our DFT code's match a calculation with all the electrons."}, "notes": ["A Bader charge is not an oxidation state: in a salt it's usually smaller, and in an alloy it also counts how the atoms share the space.", "Our own script averages the atoms' charges, and gives any maximum of the density on a bond between two like atoms of a non-metal or metalloid to those atoms.", "The values leave out spin–orbit coupling.", "The remaining notes are on the crystal's structure and ground state.", "In our tests on compounds of Rh, Ir, Pd, Pt or Au with oxygen or a halogen, the gap in r²SCAN+rVV10 was typically 30 to 50% narrower than HSE06's, which may itself be too wide."], "values": {"mean_charges_e": {"Rb": 0.84, "Au": -0.78, "Br": -0.83, "Cl": -0.86}, "mean_basin_volumes_Å3": {"Rb": 29.2, "Au": 51.3, "Br": 48.0, "Cl": 40.5}}, "structure": {"cell": {"a": 20.662, "b": 4.72, "c": 9.5, "beta": 103.52}, "sites": [["Rb", "4i", 0.1641, 0, 0.5895], ["Rb", "4i", 0.1697, 0, 0.0761], ["Rb", "4i", 0.4971, 0, 0.2585], ["Au", "2a", 0, 0, 0], ["Br", "4i", 0.3336, 0, 0.6675], ["Cl", "2c", 0, 0, 0.5], ["Cl", "4i", 0.3333, 0, 0.1674]], "relaxed_in": "r²SCAN+rVV10", "starting_structure": "a calculated one from the Alexandria database"}, "ground_state": {"method": "r²SCAN+rVV10", "program": "our DFT code", "energy_above_hull_meV_per_atom": 27, "magnetic_order": "none"}, "run_times": {"this_property": ["Our DFT code, r²SCAN+rVV10 single point with Bader charges (12 atoms, 96 k-points): 19 s on 16 vCPUs (Intel Xeon)."]}}